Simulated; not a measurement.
{"formula": "CaMg9Ag3", "space_group": "C2/m", "property": "relaxed structure and formation energy", "method": {"name": "r²SCAN", "program": "dft", "known_error": "On alloys and other crystals with few anions or none in our tests, it missed measured formation enthalpies by 0.05 eV per atom and volumes by 1.5% on average. Its competing phases and elements may have used any of our builds. Put on one zero, their energies agreed within 0.13 meV per atom in nine of ten, but about one magnetic run in fifty ended in another state."}, "notes": ["A learned potential took the relaxation's first steps, and DFT finished it. No distortion of lower symmetry was looked for, except any that an order of spins or orbitals brings, so the crystal may be unstable against one.", "The hull is built from a list of measured and predicted phases of these elements, in the same method. Most of those were relaxed by a learned potential and then loosely by DFT, which in a few left the potential's cell as it was.", "In our tests the cohesive energies of 22 transition metals missed by 0.4 eV per atom on average, and a compound carries its elements' errors in proportion.", "The states at the Fermi level are averaged over about 0.1 eV.", "A label such as Mg1 counts that element's sites, in the structure's order.", "The formation energy is relative to fcc Ca, hcp Mg and fcc Ag.", "Our list of phases has no other structure of this formula, so none was compared."], "structure": {"cell": {"a": 5.663, "b": 14.184, "c": 7.511, "beta": 110.72}, "sites": [["Ca", "2a", 0, 0, 0], ["Mg", "2c", 0, 0, 0.5], ["Mg", "8j", 0.0973, 0.39, 0.2135], ["Mg", "8j", 0.1677, 0.1773, 0.3402], ["Ag", "2d", 0, 0.5, 0.5], ["Ag", "4e", 0.25, 0.25, 0]], "relaxed_in": "r²SCAN", "before_relaxation": {"source": "a calculated one from the Alexandria database", "space_group": "C2/m", "cell": {"a": 5.653, "b": 14.275, "c": 7.651, "beta": 111.57}, "sites": [["Ca", "2a", 0, 0, 0], ["Mg", "2c", 0, 0, 0.5], ["Mg", "8j", 0.0978, 0.3905, 0.2113], ["Mg", "8j", 0.1735, 0.1772, 0.3408], ["Ag", "2d", 0, 0.5, 0.5], ["Ag", "4e", 0.25, 0.25, 0]]}}, "values": {"formation_energy_eV_per_atom": -0.133, "energy_above_hull_meV_per_atom": 16, "cohesive_energy_eV_per_atom": 2.14, "band_gap_eV": 0.0, "states_at_fermi_level_per_eV_per_atom": 0.45, "unenhanced_sommerfeld_coefficient_mJ_per_K2_per_mol_of_atoms": 1.07, "density_g_per_cm3": 3.43, "volume_Å3_per_atom": 21.7, "magnetic_order": "none", "dimensions_of_bonding": 3, "is_polar": false, "nearest_neighbours_Å": {"Ag–Ag": 2.83, "Mg–Ag": 2.83, "Ca–Mg": 3.47}, "neighbours": {"Ca": "14 Mg at 3.47 to 3.76 Å and 6 Ag at 3.82 Å", "Mg1": "2 Ag at 2.83 Å, 8 Mg (4 at 2.97 and 4 at 3.08 Å) and 2 Ca at 3.76 Å [icosahedron]", "Mg2": "3 Ag (1 at 2.86 and 2 at 2.87 Å), 7 Mg at 2.97 to 3.28 Å and 2 Ca at 3.55 and 3.58 Å [distorted icosahedron]", "Mg3": "3 Ag (1 at 2.94, 1 at 2.99 and 1 at 3.12 Å), 10 Mg at 3.05 to 3.68 Å and 1 Ca at 3.47 Å", "Ag1": "10 Mg (2 at 2.83, 4 at 2.87 and 4 at 3.12 Å) and 2 Ca at 3.82 Å [icosahedron]", "Ag2": "2 Ag at 2.83 Å, 8 Mg at 2.86 to 2.99 Å and 2 Ca at 3.82 Å [icosahedron]"}, "lowest_mixture_of_other_formulas": [{"formula": "Mg26Ag7", "space_group": "Fm-3", "share_of_atoms": 0.635, "formation_energy_eV_per_atom": -0.117, "structure_is_from": "the Materials Project"}, {"formula": "CaMg2Ag", "space_group": "Cmcm", "share_of_atoms": 0.308, "formation_energy_eV_per_atom": -0.213, "structure_is_from": "OQMD"}, {"formula": "Mg2Ag", "space_group": "Fd-3m", "share_of_atoms": 0.058, "formation_energy_eV_per_atom": -0.16, "structure_is_from": "Alexandria"}], "energy_above_that_mixture_meV_per_atom": 16}, "notes_on_the_results": {"notes": ["The relaxed crystal is itself among the listed phases, one from Alexandria.", "No moments survive from a start with parallel spins."]}, "run_times": {"relaxation_and_ground_state": ["The learned potential PET-MAD, first guess at the structure, which DFT may not use (13 atoms): 10 s on 4 vCPUs (Intel Xeon).", "r²SCAN single point (13 atoms, 36 k-points, spin-polarised): 18 s on 4 vCPUs (AMD EPYC).", "r²SCAN single point, 3 runs (13 atoms): from 9 s (160 k-points, light settings) to 16 s (375 k-points) on 16 vCPUs (AMD EPYC), summing to 39 s.", "r²SCAN relaxation, 2 runs (13 atoms): 15 s (160 k-points, 5 steps) and 29 s (375 k-points, 4 steps) on 16 vCPUs (AMD EPYC).", "r²SCAN single point with band energies (13 atoms, 192 k-points, bands at 243 k-points): 21 s on 16 vCPUs (AMD EPYC).", "Together these used 30 vCPU-minutes."]}}